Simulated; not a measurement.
{"property": "formation energy and charge levels of a defect in a 2D semiconductor or insulator", "host": "monolayer PtSe₂ (1T)", "formula": "PtSe2", "defect": "an interstitial of Re inside the layer", "symbol": "Re_i", "series": ["Interstitials in monolayer PtSe₂, with what is put in changing", "Monolayers with Re as an interstitial, with the host changing"], "method": "Plane-wave PAW DFT in our DFT code, on a free-standing monolayer that repeats only in its plane, with no symmetry and no vibrations. r²SCAN+rVV10 made 108 rough relaxations in a cell of 36 sites at one k-point, from different sites, remade bonds, random moves and net spins, and from the lowest neutral shapes among 120 relaxations in a learned potential. The search had no starts from the learned potential PET-MAD. In 3,051 other cases its starts gave a neutral form over 0.1 eV (4% of a typical gap) below the other first starts' in 1.0%, and such a form of another defect in 2.4%. That test covered only neutral states. r²SCAN+rVV10 relaxed the lowest few at each charge in the main cell of 75 sites at Γ, and HSE06, which has no dispersion here, relaxed the lowest few of those, and each charge's shape at the next. r²SCAN+rVV10 also tried HSE06's lowest. rev-vdW-DF2 relaxed only r²SCAN+rVV10's lowest, or failing that HSE06's. Each of these three functionals has its own lattice, which is held. Forces were brought under 0.025 eV/Å. The charges from −2 to +2 were tried. The screened hybrid is a single point on HSE06's structure. It is r²SCAN with a share of exact exchange that follows the sheet's calculated screening, from 6% at short range to 100% at long range. Spin–orbit coupling is only in the values that name it, which are single points with any moment along the normal. Each listed charge's lowest state in the main cell was tested by our DFT code's search for lower electronic states. A charged cell is corrected to a lone defect by our own form of the dielectric-slab correction (after Komsa and others, Phys. Rev. X 4, 031044), with r²SCAN+rVV10's static polarisabilities and the far atoms' potentials.", "lab_check_and_known_error": "This kind missed its lab check for levels, sites and ionisation energies, and passed it for the type of doping. The levels were measured by tunnelling in Mo and W dichalcogenides on substrates, while these sheets are free, and are themselves uncertain by 0.1 to 0.35 eV. With spin–orbit shifts added, HSE06's one-electron levels missed 21 measured depths by 0.30 eV on average (14% of the gap, against a mark of 10%), mostly by being shallower, and ordered 87% of clearly different pairs rightly. Its charge transition levels missed 12 by 0.29 eV (15%), the screened hybrid's by 0.27 (14%), and both ordered only 55% rightly. HSE06 had the measured type of doping in 24 of 26 cases, and the site, shape or spin in 10 of 14, some of them measured on thicker crystals, and two hosts' ionisation energies missed by 3% on average. Before doubtful measurements were set aside those were 25 of 29, 10 of 15 and, for three hosts, 6%. No formation energy was checked against a measurement. In r²SCAN+rVV10, and mostly in Mo and W dichalcogenides, a cell about twice as large moved formation energies and levels by 0.02 eV on average (under 1% of the mean energy or gap), though a shallow carrier's can move by 0.2. In that functional VASP repeated 49 formation energies to 0.02 eV on average (0.7% of their mean size), and 99 levels to under 0.01 eV (0.3% of the gap). In 59 cases from across this kind, a search with three times the starts found an HSE06 state that was over 0.1 eV lower (4% of a typical gap) at 10 of 195 charges, by up to 0.85 eV, though at none in a Mo or W dichalcogenide.", "definitions": "A defect counts as named while its guests stay near their sites and no other atom leaves its own by most of a bond. Other defects of the same atoms, such as swaps, weren't searched in full. Charge transition levels are thermodynamic, between the lowest shapes and spins found at each charge, and include the weakly screened energy of charging a sheet in vacuum. Of the band gaps, only the screened hybrid's and G₀W₀'s have that energy too, so a level just beyond another method's edge (a negative depth) can be inside a free sheet's gap. The screened hybrid's depths can be a few tenths of an eV too large, as its gap is mostly wider than G₀W₀'s and lacks spin–orbit coupling. A substrate or a dielectric would narrow the gap, and make donors and acceptors shallower. A carrier spreads over the cell if its mean weight on the outer half of the atoms is over 60% of that on all. A charge that is only such a carrier isn't counted, and a method that doesn't hold a charge has no value for its levels. A defect that is positive at mid-gap acts as a donor, and one that is negative as an acceptor, while a neutral one may still be a deep trap. There two charges are given where a level lies within 0.1 eV, and a neutral defect's spread carrier counts as given up. The screening length is 2π times the in-plane polarisability. One-electron levels are Kohn–Sham eigenvalues above that method's valence band, aligned by the far atoms with no charge correction. They're among the ten bands on either side of the last filled one, less those that spread over the cell. Without spin or spin–orbit coupling each holds two electrons. HSE06's solid reservoirs have r²SCAN+rVV10's cells, which are scaled to its own minimum unless they hold layers, chains or molecules. In a limit that is rich in one of the host's elements, the monolayer sets the other's, and no further compound is considered. A method in which the monolayer is unstable against its elements has no such limits. Heights count from the bent sheet, and nearest atoms are in Å from the defect's middle, with z along the normal. Moments are Hirshfeld's. A small v is a vacancy.", "notes": ["HSE06 suits metals poorly, so its formation energies that rest on metallic Pt are less sure, though the levels don't rest on that. In HSE06, r²SCAN+rVV10 and rev-vdW-DF2 that metal has a cohesion of about 4.9, 6.1 and 5.9 eV an atom.", "HSE06 suits metals poorly, so its formation energies that rest on metallic Re are less sure, though the levels don't rest on that. In HSE06, r²SCAN+rVV10 and rev-vdW-DF2 that metal has a cohesion of about 6.8, 8.0 and 8.1 eV an atom.", "In HSE06 and r²SCAN+rVV10 neutral Re_i is metastable, since the same atoms are lower as another defect, which is described at the end. No barrier between them was calculated, and no other neutral value is of that form.", "Re_i(+2) fits the model of its charge poorly, so its correction is less sure.", "Re_i(0) is counted, in r²SCAN+rVV10 and the runs that start from it, with another shape. There: One Pt lies 1.83 Å along the normal and 0.61 Å sideways from a site of Pt, with 3 Se at 2.36, 2.39 and 2.76 Å and 1 Re at 2.54 Å. From it, that site's other neighbours are 3 Se at 3.33, 3.96 and 4.58 Å. One Re lies 0.45 Å along the normal and 0.49 Å sideways from a site of Pt, with 5 Se at 2.35, 2.39, 2.47, 2.49 and 3.21 Å and 3 Pt at 2.54, 3.15 and 3.39 Å. The sheet bends by 0.2 Å across the cell.", "In HSE06 the level to the charge -2 lies well inside the conduction band, and isn't listed."], "host_values": {"lattice_constants_Å": {"HSE06": [3.692], "r²SCAN+rVV10": [3.684], "rev-vdW-DF2": [3.719]}, "bonds_in_HSE06_Å": {"Pt–Se": [2.5]}, "band_gap_eV": {"HSE06": 1.98, "screened hybrid": 2.47, "r²SCAN+rVV10": 1.57, "rev-vdW-DF2": 1.3, "r²SCAN+rVV10 with spin–orbit coupling": 1.4, "G₀W₀ from r²SCAN, on HSE06's structure": 2.35}, "valence_band_from_the_vacuum_eV": {"HSE06": -6.13, "screened hybrid": -6.44, "r²SCAN+rVV10": -5.95, "rev-vdW-DF2": -5.86, "r²SCAN+rVV10 with spin–orbit coupling": -5.75}, "static_screening_length_in_r²SCAN+rVV10_Å": 45.9, "formation_energy_eV_per_formula_unit": {"HSE06": -1.55, "r²SCAN+rVV10": -1.06, "rev-vdW-DF2": -0.88}}, "formation_energy_when_neutral_eV": {"caution": "Some of these results are doubtful; see the notes after them.", "from hcp Re": {"HSE06": 3.23, "r²SCAN+rVV10": 3.35, "rev-vdW-DF2": 3.17}, "notes_on_the_results": {"caution": ["The defect overlaps its images, so this value depends on the cell's size. In r²SCAN+rVV10 it moves by +0.15 eV from Γ to the zone's boundary. At the charge 0, r²SCAN+rVV10 has another shape or spin than HSE06, and rev-vdW-DF2 starts from that. At the charge 0 the same atoms were 0.5 eV lower as another defect, in HSE06, which isn't counted."]}}, "energy_released_as_the_free_neutral_atom_joins_the_sheet_eV": {"HSE06": 3.6, "r²SCAN+rVV10": 4.61, "rev-vdW-DF2": 4.91}, "charge_with_the_Fermi_level_at_mid_gap": {"HSE06": "0", "screened hybrid": "0", "r²SCAN+rVV10": "0", "rev-vdW-DF2": "0"}, "charges_stable_within_the_gap": {"HSE06": [1, 0, -1], "screened hybrid": [1, 0, -1]}, "charge_transition_levels": [{"transition": "(+2/+1)", "from_the_vacuum_eV": {"HSE06": -6.66, "screened hybrid": -6.57, "r²SCAN+rVV10": -6.51, "rev-vdW-DF2": -6.52, "r²SCAN+rVV10 with spin–orbit coupling": -6.5}, "above_the_valence_band_eV": {"HSE06": -0.53, "screened hybrid": -0.13, "r²SCAN+rVV10": -0.56, "rev-vdW-DF2": -0.66, "r²SCAN+rVV10 with spin–orbit coupling": -0.74}, "below_the_conduction_band_eV": {"HSE06": 2.51, "screened hybrid": 2.6, "r²SCAN+rVV10": 2.14, "rev-vdW-DF2": 1.97, "r²SCAN+rVV10 with spin–orbit coupling": 2.14}}, {"transition": "(+1/0)", "caution": "Some of these results are doubtful; see the notes after them.", "from_the_vacuum_eV": {"HSE06": -5.35, "screened hybrid": -5.46, "r²SCAN+rVV10": -5.44, "rev-vdW-DF2": -5.34, "r²SCAN+rVV10 with spin–orbit coupling": -5.39}, "above_the_valence_band_eV": {"HSE06": 0.78, "screened hybrid": 0.98, "r²SCAN+rVV10": 0.51, "rev-vdW-DF2": 0.52, "r²SCAN+rVV10 with spin–orbit coupling": 0.36}, "below_the_conduction_band_eV": {"HSE06": 1.2, "screened hybrid": 1.49, "r²SCAN+rVV10": 1.07, "rev-vdW-DF2": 0.78, "r²SCAN+rVV10 with spin–orbit coupling": 1.04}, "notes_on_the_results": {"caution": ["At the charge 0, r²SCAN+rVV10 has another shape or spin than HSE06, and rev-vdW-DF2 starts from that. At the charge 0 the same atoms were 0.5 eV lower as another defect, in HSE06, which isn't counted."]}}, {"transition": "(0/-1)", "caution": "Some of these results are doubtful; see the notes after them.", "from_the_vacuum_eV": {"HSE06": -4.54, "screened hybrid": -4.59, "r²SCAN+rVV10": -4.57, "rev-vdW-DF2": -4.54, "r²SCAN+rVV10 with spin–orbit coupling": -4.57}, "above_the_valence_band_eV": {"HSE06": 1.6, "screened hybrid": 1.85, "r²SCAN+rVV10": 1.38, "rev-vdW-DF2": 1.32, "r²SCAN+rVV10 with spin–orbit coupling": 1.18}, "below_the_conduction_band_eV": {"HSE06": 0.38, "screened hybrid": 0.62, "r²SCAN+rVV10": 0.19, "rev-vdW-DF2": -0.02, "r²SCAN+rVV10 with spin–orbit coupling": 0.22}, "notes_on_the_results": {"caution": ["At the charge 0, r²SCAN+rVV10 has another shape or spin than HSE06, and rev-vdW-DF2 starts from that. At the charge 0 the same atoms were 0.5 eV lower as another defect, in HSE06, which isn't counted."]}}], "agreement_of_the_methods": "HSE06, r²SCAN+rVV10 and rev-vdW-DF2 agree on the sign of the formation energy from the elements, and span 0.18 eV, or 5% of the largest. HSE06, screened hybrid, r²SCAN+rVV10 and rev-vdW-DF2 agree on its charge at mid-gap. From the vacuum, the 4 functionals' (+2/+1) levels span 0.15 eV, or 8% of HSE06's gap. From the vacuum, the 4 functionals' (+1/0) levels span 0.12 eV, or 6% of HSE06's gap. From the vacuum, the 4 functionals' (0/-1) levels span 0.05 eV, or 3% of HSE06's gap.", "states": [{"charge": 2, "method": "HSE06", "net_spin_μB": 1, "structure": "One Pt lies 0.77 Å from the sheet's middle plane, in a hollow, with 4 Se at 2.44 (×2), 2.51 and 2.69 Å, 1 Re at 2.63 Å and 2 Pt at 2.67 Å. One Re lies 0.62 Å along the normal and 0.93 Å sideways from a site of Pt, with 5 Se at 2.33, 2.48 (×2) and 2.50 (×2) Å and 3 Pt at 2.63 and 2.96 (×2) Å. From it, that site's other neighbours are 1 Se at 4.18 Å. Of the host's atoms, these have drawn apart: Pt–Se from 2.50 to 3.63 Å (×2). The sheet bends by 0.4 Å across the cell.", "largest_moments_μB": ["Re 0.78"], "Bader_charges_e": ["Pt -0.10", "Re +1.02"], "one_electron_levels_in_the_gap_eV": {"HSE06": ["0.12: up, filled, 73% on Se, 25% on Pt", "0.17: up, filled, 65% on Se, 34% on Pt", "1.28: up, empty, 56% on Se, 38% on Pt, 6% on Re", "1.39: up, empty, 49% on Se, 29% on Re, 23% on Pt", "1.61: up, empty, 62% on Se, 27% on Pt, 12% on Re", "1.76: up, empty, 64% on Se, 32% on Pt", "1.81: up, empty, 51% on Se, 27% on Re, 23% on Pt", "1.95: up, empty, 64% on Se, 35% on Pt", "0.19: down, filled, 65% on Se, 34% on Pt", "0.89: down, empty, 46% on Re, 35% on Se, 18% on Pt", "1.33: down, empty, 56% on Se, 37% on Pt, 8% on Re", "1.57: down, empty, 50% on Se, 29% on Pt, 21% on Re", "1.66: down, empty, 62% on Se, 31% on Pt, 7% on Re", "1.80: down, empty, 60% on Se, 30% on Pt, 10% on Re", "1.95: down, empty, 64% on Se, 35% on Pt"], "r²SCAN+rVV10 with spin–orbit coupling": ["0.07 (×2): filled", "0.31: empty", "0.76 (×2): empty", "0.84: empty", "0.95: empty", "1.02: empty", "1.06: empty", "1.13 (×2): empty", "1.26 (×2): empty", "1.32 (×3): empty", "1.37: empty"]}, "charge_correction_eV": 2.98, "nearest_atoms": ["Pt 1.14 0.66 0.71", "Re -1.14 -0.66 0.76", "Se -2.19 0.72 -1.02", "Se -0.47 -2.26 -1.02", "Se -2.76 -1.59 2.14", "Se -0.82 1.57 1.85", "Se 0.95 -1.50 1.85", "Se 1.81 1.04 -1.67", "Pt 1.71 3.07 -0.29", "Pt 3.51 -0.06 -0.29", "Se 3.44 1.98 1.12", "Pt -2.25 -3.37 0.35", "Pt -4.04 -0.27 0.35", "Pt -2.19 2.91 0.20", "Pt 1.43 -3.36 0.20", "Se -4.06 -2.35 -1.04"], "next_states_found": [{"higher_by_eV": {"HSE06": 0.16}, "net_spin_μB": 1, "structure": "One Pt lies 1.79 Å along the normal and 0.56 Å sideways from a site of Pt, with 3 Se at 2.40 (×2) and 2.68 Å and 1 Re at 2.50 Å. From it, that site's other neighbours are 3 Se at 3.34, 4.12 and 4.34 Å. One Re lies 0.51 Å along the normal and 0.35 Å sideways from a site of Pt, with 4 Se at 2.34, 2.36, 2.45 and 2.50 Å and 2 Pt at 2.50 and 3.31 Å. The sheet bends by 0.1 Å across the cell."}, {"higher_by_eV": {"HSE06": 0.31}, "net_spin_μB": 3, "structure": "One Pt lies 2.18 Å along the normal and 0.43 Å sideways from a site of Pt, with 3 Se at 2.34, 2.43 and 2.71 Å and 1 Re at 2.65 Å. From it, that site's other neighbours are 3 Se at 3.68, 4.07 and 4.81 Å. One Re lies 0.26 Å along the normal and 0.54 Å sideways from a site of Pt, with 5 Se at 2.37, 2.47 (×2), 2.52 and 2.80 Å and 3 Pt at 2.65, 3.12 and 3.30 Å. The sheet bends by 0.2 Å across the cell."}]}, {"charge": 1, "method": "HSE06", "net_spin_μB": 0, "structure": "One Pt lies 0.58 Å from the sheet's middle plane, in a hollow, with 4 Se at 2.44 (×2), 2.48 and 2.76 Å, 1 Re at 2.64 Å and 2 Pt at 2.67 Å. One Re lies 0.56 Å along the normal and 0.98 Å sideways from a site of Pt, with 5 Se at 2.32, 2.46 (×2) and 2.51 (×2) Å and 3 Pt at 2.64 and 2.95 (×2) Å. From it, that site's other neighbours are 1 Se at 4.29 Å. Of the host's atoms, these have drawn apart: Pt–Se from 2.50 to 3.61 Å (×2). The sheet bends by 0.4 Å across the cell.", "Bader_charges_e": ["Pt -0.10", "Re +0.94"], "one_electron_levels_in_the_gap_eV": {"HSE06": ["0.24 (×2): filled, 64% on Se, 30% on Pt, 6% on Re", "1.35: empty, 58% on Se, 38% on Pt", "1.74 (×2): empty, 59% on Se, 35% on Pt, 6% on Re", "1.95: empty, 54% on Se, 32% on Pt, 14% on Re"], "r²SCAN+rVV10 with spin–orbit coupling": ["0.12 (×2): filled", "0.22 (×2): filled", "0.82 (×2): empty", "1.08 (×2): empty", "1.12 (×2): empty", "1.27 (×2): empty", "1.36 (×4): empty"]}, "charge_correction_eV": 0.76, "nearest_atoms": ["Pt 1.24 0.72 0.59", "Re -1.04 -0.60 0.76", "Se -0.34 -2.20 -0.98", "Se -2.07 0.81 -0.98", "Se -2.65 -1.53 2.15", "Se -0.67 1.65 1.79", "Se 1.10 -1.40 1.79", "Se 1.97 1.14 -1.74", "Pt 1.84 3.14 -0.33", "Pt 3.64 0.02 -0.33", "Se 3.60 2.08 1.05", "Pt -2.14 -3.31 0.36", "Pt -3.94 -0.19 0.36", "Pt -2.06 3.00 0.20", "Pt 1.56 -3.28 0.20", "Se -3.93 -2.27 -1.02"], "next_states_found": [{"higher_by_eV": {"HSE06": 0.18}, "net_spin_μB": 2, "structure": "One Pt lies 1.86 Å along the normal and 0.77 Å sideways from a site of Pt, with 3 Se at 2.39 (×2) and 3.02 Å and 1 Re at 2.41 Å. From it, that site's other neighbours are 3 Se at 3.49, 4.21 and 4.23 Å. One Re lies 0.37 Å along the normal and 0.11 Å sideways from a site of Pt, with 4 Se at 2.38 (×2), 2.46 and 2.58 Å and 1 Pt at 2.41 Å."}, {"higher_by_eV": {"HSE06": 0.18}, "net_spin_μB": 0, "structure": "One Pt lies 2.10 Å along the normal and 0.39 Å sideways from a site of Pt, with 3 Se at 2.32 and 2.51 (×2) Å and 1 Re at 2.71 Å. From it, that site's other neighbours are 3 Se at 3.73 (×2) and 4.91 Å. One Re lies 0.34 Å along the normal and 0.65 Å sideways from a site of Pt, with 5 Se at 2.34, 2.48 (×2) and 2.51 (×2) Å and 3 Pt at 2.71 and 3.13 (×2) Å. The sheet bends by 0.3 Å across the cell."}]}, {"charge": 0, "method": "HSE06", "net_spin_μB": 1, "structure": "One Pt lies 1.86 Å along the normal and 0.76 Å sideways from a site of Pt, with 3 Se at 2.39 (×2) and 3.02 Å and 1 Re at 2.41 Å. From it, that site's other neighbours are 3 Se at 3.44, 4.20 and 4.24 Å. One Re lies 0.38 Å along the normal and 0.10 Å sideways from a site of Pt, with 4 Se at 2.38 (×2), 2.44 and 2.59 Å and 1 Pt at 2.41 Å.", "largest_moments_μB": ["Re 0.70", "Pt 0.07"], "Bader_charges_e": ["Pt -0.19", "Re +1.00"], "one_electron_levels_in_the_gap_eV": {"HSE06": ["0.04: up, filled, 67% on Se, 23% on Pt, 10% on Re", "0.36: up, filled, 48% on Se, 36% on Re, 16% on Pt", "0.41: up, filled, 55% on Se, 23% on Re, 22% on Pt", "1.48: up, empty, 42% on Se, 33% on Pt, 24% on Re", "0.16: down, filled, 66% on Se, 31% on Pt", "0.59: down, filled, 43% on Se, 42% on Re, 15% on Pt", "1.59: down, empty, 45% on Se, 34% on Pt, 21% on Re", "1.75: down, empty, 45% on Se, 31% on Pt, 24% on Re"], "r²SCAN+rVV10 with spin–orbit coupling": ["0.03: filled", "0.07: filled", "0.10: filled", "0.27: filled", "0.42: filled", "0.55: filled", "0.97: empty", "1.06: empty", "1.10: empty"]}, "nearest_atoms": ["Pt -0.37 -0.20 -1.96", "Re 0.37 0.20 0.30", "Se 0.26 2.37 1.30", "Se -2.00 1.53 -1.75", "Se 2.19 -0.96 1.33", "Se 0.32 -2.48 -1.74", "Se -1.60 -0.92 1.17", "Se 2.18 1.26 -1.25", "Se -3.42 -1.97 -1.41", "Pt -3.45 0.20 -0.14", "Pt -1.56 -3.08 -0.14", "Pt 4.01 0.16 0.04", "Pt 2.14 3.40 0.03", "Pt 2.13 -3.06 -0.09", "Pt -1.59 3.39 -0.10"], "next_states_found": [{"higher_by_eV": {"HSE06": 0.02}, "net_spin_μB": 1, "structure": "One Pt lies 1.87 Å along the normal and 0.71 Å sideways from a site of Pt, with 3 Se at 2.35, 2.39 and 2.94 Å and 1 Re at 2.52 Å. From it, that site's other neighbours are 3 Se at 3.30, 3.96 and 4.63 Å. One Re lies 0.33 Å along the normal and 0.53 Å sideways from a site of Pt, with 5 Se at 2.36, 2.42, 2.46, 2.51 and 3.10 Å and 3 Pt at 2.52, 3.12 and 3.35 Å. The sheet bends by 0.2 Å across the cell."}, {"higher_by_eV": {"HSE06": 0.09}, "net_spin_μB": 1, "structure": "One Pt lies 0.57 Å from the sheet's middle plane, in a hollow, with 4 Se at 2.42 (×2), 2.50 and 2.82 Å, 1 Re at 2.63 Å and 2 Pt at 2.67 Å. One Re lies 0.54 Å along the normal and 0.99 Å sideways from a site of Pt, with 5 Se at 2.32, 2.46 (×2) and 2.51 (×2) Å and 3 Pt at 2.63 and 2.94 (×2) Å. From it, that site's other neighbours are 1 Se at 4.30 Å. Of the host's atoms, these have drawn apart: Pt–Se from 2.50 to 3.60 Å and Pt–Se from 2.50 to 3.61 Å. The sheet bends by 0.4 Å across the cell."}]}, {"charge": -1, "method": "HSE06", "net_spin_μB": 2, "structure": "One Pt lies 1.91 Å along the normal and 0.85 Å sideways from a site of Pt, with 2 Se at 2.38 Å and 1 Re at 2.46 Å. From it, that site's other neighbours are 4 Se at 3.16, 3.43, 4.27 and 4.34 Å. One Re lies 0.32 Å along the normal and 0.13 Å sideways from a site of Pt, with 4 Se at 2.39 (×2), 2.46 and 2.57 Å and 1 Pt at 2.46 Å. The sheet bends by 0.1 Å across the cell.", "largest_moments_μB": ["Re 1.17", "Pt 0.23", "Se 0.09", "Se 0.08", "Pt 0.08", "Pt 0.07"], "Bader_charges_e": ["Pt -0.28", "Re +0.94"], "one_electron_levels_in_the_gap_eV": {"HSE06": ["0.13 (×2): up, filled, 66% on Se, 30% on Pt", "0.54: up, filled, 44% on Se, 40% on Re, 15% on Pt", "0.58: up, filled, 48% on Se, 31% on Re, 21% on Pt", "1.00: up, filled, 41% on Se, 32% on Pt, 27% on Re", "0.17: down, filled, 68% on Se, 31% on Pt", "0.26: down, filled, 60% on Se, 37% on Pt", "0.98: down, filled, 45% on Re, 39% on Se, 16% on Pt", "1.88: down, empty, 52% on Se, 37% on Pt, 11% on Re"], "r²SCAN+rVV10 with spin–orbit coupling": ["0.08 (×2): filled", "0.13: filled", "0.20: filled", "0.46: filled", "0.54: filled", "0.71: filled", "0.86: filled", "1.19: empty", "1.33: empty"]}, "charge_correction_eV": 0.75, "nearest_atoms": ["Pt -0.44 -0.23 -2.04", "Re 0.44 0.23 0.22", "Se -2.00 1.53 -1.79", "Se 0.32 -2.46 -1.76", "Se 0.28 2.36 1.28", "Se 2.21 -0.94 1.33", "Se -1.55 -0.89 1.13", "Se 2.23 1.28 -1.28", "Se -3.40 -1.96 -1.43", "Pt -3.42 0.20 -0.17", "Pt -1.54 -3.06 -0.16", "Pt 4.04 0.18 0.03", "Pt 2.17 3.41 0.02", "Pt 2.15 -3.02 -0.11", "Pt -1.55 3.39 -0.14"], "next_states_found": [{"higher_by_eV": {"HSE06": 0.17}, "net_spin_μB": 0, "structure": "One Pt lies 1.87 Å along the normal and 0.76 Å sideways from a site of Pt, with 3 Se at 2.34, 2.38 and 2.99 Å and 1 Re at 2.57 Å. From it, that site's other neighbours are 3 Se at 3.27, 3.96 and 4.67 Å. One Re lies 0.33 Å along the normal and 0.58 Å sideways from a site of Pt, with 5 Se at 2.33, 2.40, 2.44, 2.52 and 3.10 Å and 3 Pt at 2.57, 3.08 and 3.31 Å. The sheet bends by 0.2 Å across the cell."}]}], "lowest_neutral_shapes_of_the_search": [{"method": "r²SCAN+rVV10, roughly, in the small cell", "above_the_lowest_eV": 0.0, "net_spin_μB": 1, "structure": "One Pt lies 1.85 Å along the normal and 0.59 Å sideways from a site of Pt, with 3 Se at 2.35, 2.40 and 2.73 Å and 1 Re at 2.54 Å. From it, that site's other neighbours are 3 Se at 3.36, 3.93 and 4.62 Å. One Re lies 0.43 Å along the normal and 0.52 Å sideways from a site of Pt, with 5 Se at 2.35, 2.40, 2.48 (×2) and 3.15 Å and 3 Pt at 2.54, 3.14 and 3.34 Å."}, {"method": "r²SCAN+rVV10, roughly, in the small cell", "above_the_lowest_eV": 0.16, "net_spin_μB": 1, "structure": "One Pt lies 1.84 Å along the normal and 0.65 Å sideways from a site of Pt, with 3 Se at 2.38 (×2) and 2.87 Å and 1 Re at 2.42 Å. From it, that site's other neighbours are 3 Se at 3.48, 4.13 and 4.26 Å. One Re lies 0.44 Å along the normal and 0.14 Å sideways from a site of Pt, with 4 Se at 2.37 (×2), 2.42 and 2.62 Å and 1 Pt at 2.42 Å."}, {"method": "r²SCAN+rVV10, roughly, in the small cell", "above_the_lowest_eV": 0.6, "net_spin_μB": 1, "structure": "One Pt lies 0.68 Å from the sheet's middle plane, in a hollow, with 4 Se at 2.43 (×2), 2.50 and 2.72 Å, 1 Re at 2.60 Å and 2 Pt at 2.64 and 2.66 Å. One Re lies 0.53 Å along the normal and 0.97 Å sideways from a site of Pt, with 5 Se at 2.31, 2.48 (×2) and 2.54 (×2) Å and 3 Pt at 2.60 and 2.92 (×2) Å. From it, that site's other neighbours are 1 Se at 4.17 Å. Of the host's atoms, these have drawn apart: Pt–Se from 2.51 to 3.51 Å and Pt–Se from 2.51 to 3.59 Å. The sheet bends by 0.2 Å across the cell."}, {"method": "r²SCAN+rVV10, roughly, in the small cell", "above_the_lowest_eV": 0.8, "net_spin_μB": 1, "structure": "One Pt lies 0.64 Å from the sheet's middle plane, in a hollow, with 4 Se at 2.39, 2.44, 2.49 and 2.99 Å, 1 Re at 2.55 Å and 2 Pt at 2.62 and 2.85 Å. One Re lies 0.42 Å along the normal and 1.15 Å sideways from a site of Pt, with 4 Se at 2.30, 2.50 (×2) and 2.53 Å and 3 Pt at 2.55, 2.75 and 2.91 Å. From it, that site's other neighbours are 2 Se at 3.40 and 4.14 Å. Of the host's atoms, these have drawn apart: Pt–Se from 2.51 to 3.36 Å and Pt–Se from 2.51 to 3.73 Å. The sheet bends by 0.2 Å across the cell."}], "the_same_neutral_atoms_as_another_defect": {"lower_by_eV": {"HSE06": 0.5, "r²SCAN+rVV10": 0.66}, "method": "HSE06", "net_spin_μB": 1, "structure": "One Se lies 2.00 Å outwards and 0.27 Å sideways from a site of Se, with 1 Re at 2.20 Å. From it, that site's other neighbours are 3 Pt at 3.87, 3.91 and 4.13 Å. One Re lies 0.18 Å inwards and 0.07 Å sideways from a site of Se, with 3 Se at 2.20, 3.15 and 3.17 Å and 3 Pt at 2.43 and 2.49 (×2) Å."}, "run_times": ["r²SCAN+rVV10 single point in our DFT code (36 atoms): 16 s on 4 vCPUs (AMD EPYC).", "r²SCAN+rVV10 rough relaxations of the search, up to eight in turn, in our DFT code, 22 runs (37 atoms): 44 to 2,659 s each on 4 vCPUs (AMD EPYC 9755).", "relaxations with a learned potential, and not DFT (37 atoms): 6 s on one shared H100.", "r²SCAN+rVV10 single point in our DFT code, 7 runs (75 to 76 atoms): 33 to 189 s each on 16 vCPUs (AMD EPYC, AMD EPYC 9755).", "r²SCAN+rVV10 relaxation in our DFT code, 18 runs (76 atoms): 151 to 901 s each on 16 vCPUs (AMD EPYC 9755, Intel Xeon 6975P-C).", "HSE06 single point in our DFT code (75 atoms): 15 s on one H200.", "HSE06 relaxation in our DFT code, 20 runs (76 atoms): 12 to 26 s each on one H100.", "r²SCAN+rVV10 search for a lower electronic state in our DFT code, 10 runs (76 atoms): 259 to 957 s each on 16 vCPUs (AMD EPYC 9755, Intel Xeon 6975P-C).", "HSE06 search for a lower electronic state in our DFT code, 9 runs (76 atoms): 28 to 46 s each on one H100.", "screened hybrid single point in our DFT code (75 atoms): 23 s on one H200.", "screened hybrid single point with a search for a lower electronic state in our DFT code, 5 runs (76 atoms): 41 to 164 s each on one H100.", "rev-vdW-DF2 single point in our DFT code (75 atoms): 21 s on 16 vCPUs (AMD EPYC).", "rev-vdW-DF2 relaxation with a search for a lower electronic state in our DFT code, 5 runs (76 atoms): 107 to 411 s each on 16 vCPUs (AMD EPYC 9755).", "r²SCAN+rVV10 spin–orbit single point in our DFT code (75 atoms): 12 s on one H100.", "r²SCAN+rVV10 spin–orbit single point with a search for a lower electronic state in our DFT code, 5 runs (76 atoms): 23 to 51 s each on one H100."]}